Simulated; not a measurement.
{"step": "RuF2* → RuF* + F*", "face": "CsCl-type RuSi(110)", "about": "Part of a network of reactions for the thermal atomic layer deposition of RuSi on itself. The slab was cut from the crystal at rev-vdW-DF2's lattice (a = 2.931 Å), and is 6.3 Å thick, with its lowest 50% of atoms held and Ru and Si outermost. In rev-vdW-DF2 it had the lowest surface energy of 8 endings of 5 low-index faces that aren't polar, each in its smallest cell, at chemical potentials midway between those of the film's equilibria with its two neighbouring solids. In rev-vdW-DF2's tests of this slab with Cl, CO and an adatom, a finer k-mesh than the energies' moved an energy of adsorption by up to 0.03 eV (1.5%), a wider cell (where the site was the same) by 0.02 eV (1.1%), and more held layers by 0.04 eV (2.2%), where the percentages are of those energies' mean size. The film is taken to be this form of the crystal, though it may grow in another, or be amorphous.", "method": "Plane-wave PAW DFT in our DFT code. rev-vdW-DF2 made the structures and vibrations, from starts that learned potentials proposed, and r²SCAN+rVV10, optB88-vdW and RPBE are single points on those structures. optB88-vdW is close kin to rev-vdW-DF2, so their agreement shows little, and RPBE has no dispersion, so it binds large fragments too weakly. A star marks what is adsorbed. Each fragment is alone in its cell on a clean face, where a film that grows is crowded and rough. Energies are electronic, with no zero-point energy unless they say so. The slab is Ru32Si32, with its lowest 32 atoms held, in a cell of 0.97 nm² by 22.5 Å, with a dipole correction. Its k-mesh is 2×2 shifted for structures and 3×3 for energies, which are extrapolated from a Gaussian smearing of 0.2 eV. Each energy had a search for lower electronic states. rev-vdW-DF2's also tested for a magnet, and the other methods have spin only where it found one. Wavenumbers are with the slab held still, so by the reduced mass the stretch of a bond to one of its atoms is too low, by up to about half where that atom is much the lighter. Reactants and products are each at their lowest found, and apart, from runs that aren't among those timed here. Atoms count as bonded within 1.22 times the sum of their covalent radii plus 0.1 Å, and hollows of different stacking aren't told apart.", "search": "The learned potential PET-MAD began 18 scans and 40 guesses with the bonds half made, and refined the lowest, which it also tried at 24 other places. Another learned potential climbed from 32 copies of the lowest tops. DFT tried 4 of the lowest paths, and a lower one may exist. Moves between sites and conformers are taken to be faster than the step. One calculator jumped between all these structures, which is the likely cause of any warning on its trajectory's energy.", "known_errors": ["Against 15 barriers of small molecules on Ru, Rh, Ir and NiAl, derived from measurements (three are those of functionals that match molecular beams, one of them RPBE), the mean absolute error was 0.41 eV (46% of the mean size) in rev-vdW-DF2, 0.50 (55%) in r²SCAN+rVV10, 0.35 (39%) in optB88-vdW and 0.16 (18%) in RPBE. On average rev-vdW-DF2 put the 7 from the gas 0.56 eV (77%) too low, the 5 splittings on the surface 0.29 eV (31%) too low and the 3 recombinations 0.28 eV (22%) too high. In rev-vdW-DF2, 29 differences between them of over 0.2 eV (0.87 on average) were 58% off, and 86% had the right sign. So rev-vdW-DF2 missed our pass mark (0.2 eV and 25%, with differences under 50% off and 85% right in sign). RPBE met it. Trends between faces are barely tested. No measured case had a halogen, a precursor or a large ligand, or was on Mo or a silicide.", "In all 26 whole reactions that were checked against tabulated enthalpies (of metal halides, carbonyls and RuO₄), all four methods put the way from the gaseous precursor to the film too far uphill, by a mean 1.6 to 1.9 eV a molecule (47% to 57% of the mean size). Their spread doesn't show this error, and how it's shared among the steps is unknown.", "A random 162 steps were searched again on PET-MAD alone, about three times as hard and from another seed. In rev-vdW-DF2 its top was over 0.1 eV lower (about 14% of a typical barrier) in 24, and that much higher in 11. Only 10 of the lower ones were converged saddles that lead to the products, and those were at most 0.5 eV lower.", "As a test of the program alone, VASP made r²SCAN+rVV10 single points on the same structures for 1099 steps of smaller fragments without spin. Its barriers differed from our DFT code's by a mean 0.004 eV (0.6% of their mean size), and by at most 0.03."], "outcome": "The top is a saddle that was converged on DFT's forces, with a negative curvature along its mode. DFT relaxations from its two sides gave the structures before and after it. Those could stop at 0.05 eV/Å, so either may be a shelf and no true minimum.", "top_above_the_reactants_eV": {"rev-vdW-DF2": 0.35, "r²SCAN+rVV10": 0.55, "optB88-vdW": 0.36, "RPBE": 0.21, "range": "0.34 eV, 93% of their mean size (0.20 eV without RPBE)"}, "reaction_energy_eV": {"rev-vdW-DF2": -0.79, "r²SCAN+rVV10": -0.63, "optB88-vdW": -0.89, "RPBE": -1.04, "range": "0.41 eV, 49% of their mean size (0.26 eV without RPBE)", "signs": "agree"}, "rates": {"about": "By transition-state theory, at kT/h over the highest in free energy of the top and the two sides, with no tunnelling, diffusion or count of equivalent paths. Where two fragments meet, a constant is per site, and is to be multiplied by both coverages. The adsorbate's atoms vibrate harmonically on a rigid slab, with imaginary modes and those under 50 cm⁻¹ raised to that, which understates the entropy of what is loosely bound.", "°C": [200, 300, 400], "forward": {"rev-vdW-DF2_zero_point_change_to_the_top_eV": -0.02, "rev-vdW-DF2_prefactor_over_the_top_at_300_°C_per_s": "1.6e+13", "log10_rate_constant_per_s": {"rev-vdW-DF2": [9.6, 10.3, 10.7], "r²SCAN+rVV10": [7.5, 8.6, 9.3], "optB88-vdW": [9.5, 10.2, 10.7], "RPBE": [11.2, 11.5, 11.8], "range": [3.7, 2.9, 2.5], "range_without_RPBE": [2.1, 1.7, 1.4]}}, "backward": {"rev-vdW-DF2_zero_point_change_to_the_top_eV": -0.02, "rev-vdW-DF2_prefactor_over_the_top_at_300_°C_per_s": "4.5e+12", "log10_rate_constant_per_s": {"rev-vdW-DF2": [0.6, 2.7, 4.2], "r²SCAN+rVV10": [0.3, 2.4, 4.0], "optB88-vdW": [-0.5, 1.9, 3.5], "RPBE": [-0.5, 1.8, 3.5], "range": [1.1, 0.9, 0.7], "range_without_RPBE": [1.1, 0.8, 0.7]}}}, "in_rev-vdW-DF2": {"apart": {"RuF2*": "Ru to 2 Ru and 2 Si; F to 1 Ru (×2)", "RuF*": "Ru to 2 Ru and 2 Si", "F*": "F to 1 Si"}, "along_the_path": {"before": {"eV_against_the_top_on_the_structures_mesh": -0.22, "parting_Ru1–F2_Å": 2.15, "bonded": "Ru to 2 Ru and 2 Si; F to 1 Ru"}, "top": {"eV_against_the_top_on_the_structures_mesh": 0.0, "parting_Ru1–F2_Å": 3.04, "bonded": "Ru to 2 Ru and 2 Si; F to 1 Ru"}, "after": {"eV_against_the_top_on_the_structures_mesh": -1.18, "parting_Ru1–F2_Å": 4.28, "bonded": "Ru to 2 Ru and 2 Si; F to 1 Si"}}, "at_the_top": {"bonds_to_the_slab_Å": {"Ru1–Si(s)": [2.29, 2.29], "Ru1–Ru(s)": [2.45, 2.79], "F2–Ru(s)": [2.07]}, "own_bonds_Å": {"Ru1–F3": 1.87}, "bader_charge_e": -1.31, "bader_charges_e": {"Ru1": -0.1, "F2": -0.66, "F3": -0.56}, "work_function_eV": {"clean": 5.14, "with_it": 6.13}, "d_band_centre_of_the_bonded_atoms_when_clean_eV": -1.33, "largest_move_of_a_slab_atom_Å": 0.29, "wavenumbers_cm-1": "106i 73 78 81 144 181 209 402 615", "structure_Å": "Ru1 0.00 0.00 1.47; F2 -2.31 1.94 1.84; F3 0.15 -0.14 3.32; Si(s) 0.78 1.60 0.02; Si(s) -1.25 -1.25 0.01; Ru(s) 1.55 -1.08 -0.09; Ru(s) -1.87 1.36 -0.09"}}, "run_times": ["a search for a fragment's poses with the learned potential PET-MAD (67 atoms): 267 s on 16 vCPUs (AMD EPYC).", "a search for a step's saddles with the learned potential PET-MAD (67 atoms): 630 s on 16 vCPUs (Intel Xeon).", "rev-vdW-DF2 search for a saddle and its ends in our DFT code, with the learned potential PET-MAD choosing the steps, 2 runs (67 atoms): 364 to 706 s each on 16 vCPUs (AMD EPYC).", "rev-vdW-DF2 relaxation of a slab in our DFT code (64 atoms): 22 s on 16 vCPUs (AMD EPYC).", "rev-vdW-DF2 single point on a slab in our DFT code, with a search for lower electronic states, 3 runs (64 to 67 atoms): 13 to 346 s each on 16 vCPUs (AMD EPYC).", "r²SCAN+rVV10 single point on a slab in our DFT code, with a search for lower electronic states, 2 runs (64 to 67 atoms): 57 to 112 s each on 16 vCPUs (AMD EPYC, Intel Xeon).", "optB88-vdW single point on a slab in our DFT code, with a search for lower electronic states, 2 runs (64 to 67 atoms): 25 to 44 s each on 16 vCPUs (AMD EPYC, Intel Xeon).", "RPBE single point on a slab in our DFT code, with a search for lower electronic states, 2 runs (64 to 67 atoms): 15 to 83 s each on 16 vCPUs (AMD EPYC, Intel Xeon).", "searches for saddles and their ends with a learned potential, and not DFT (67 atoms): 5 s on one shared H100.", "rev-vdW-DF2 force constants of an adsorbate by finite differences in our DFT code (67 atoms): 389 s on 16 vCPUs (Intel Xeon)."]}